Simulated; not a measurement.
{"series": "Rh adatoms on faces of Mo", "what_changes": "the face", "about": "These values are gathered from the members' own records, and the series may have further members that aren't given here. A pair of members is compared in the methods that have both. The methods disagree on it if two put it in opposite orders, each by more than any stated margin, and it's otherwise too close to tell if one is within that margin. Signs are counted likewise. A percentage is null where the mean size is within the margin. Agreement between methods doesn't show that they're right.", "quantities": [{"quantity": "barrier for hopping, in the easiest direction, in eV", "methods_and_checks": ["Plane-wave PAW in the DFT code. Sites and paths were searched on a learned potential that was corrected to each member's first method, and were converged in every semilocal one, while any hybrid's values are single points. A barrier for hopping is the highest saddle on the lowest route that was found from the adatom's lowest site to a copy of it, less that site's energy. On flat faces, mostly of metals, r²SCAN+rVV10's barriers have a median error of 26% against 87 measurements, which misses our mark of 20%."], "members": [{"member": "Mo(100)", "note": "Its own record lists a doubt.", "PBEsol": 1.006, "r²SCAN+rVV10": 0.959, "RPBE": 0.758}, {"member": "Mo(110)", "r²SCAN+rVV10": 0.657, "PBEsol": 0.668, "RPBE": 0.599}, {"member": "Mo(211)", "note": "Its own record lists a doubt.", "r²SCAN+rVV10": 0.469, "PBEsol": 0.447, "RPBE": 0.388}], "agreement": {"margin": 0.02, "all methods": {"on_each_member's_sign": {"agree": 3, "disagree": 0}, "on_each_pair's_order": {"agree": 3, "disagree": 0}}, "r²SCAN+rVV10 against PBEsol": {"on_each_member's_sign": {"agree": 3, "disagree": 0}, "on_each_pair's_order": {"agree": 3, "disagree": 0}, "mean_difference": -0.012, "mean_absolute_difference_as_percent_of_the_mean_size": 3.8, "mean_absolute_difference_in_changes_between_members_as_percent_of_their_mean_size": 12.3}, "RPBE against PBEsol": {"on_each_member's_sign": {"agree": 3, "disagree": 0}, "on_each_pair's_order": {"agree": 3, "disagree": 0}, "mean_difference": -0.125, "mean_absolute_difference_as_percent_of_the_mean_size": 17.7, "mean_absolute_difference_in_changes_between_members_as_percent_of_their_mean_size": 33.8}}}, {"quantity": "barrier for exchange with a surface atom, in eV", "methods_and_checks": ["Plane-wave PAW in the DFT code. Sites and paths were searched on a learned potential that was corrected to each member's first method, and were converged in every semilocal one, while any hybrid's values are single points. In an exchange the adatom takes a surface atom's place, and that atom becomes the adatom. On flat faces, mostly of metals, r²SCAN+rVV10's barriers have a median error of 26% against 87 measurements, which misses our mark of 20%."], "members": [{"member": "Mo(100)", "note": "Its own record lists a doubt.", "PBEsol": 0.963, "r²SCAN+rVV10": 1.117, "RPBE": 0.973}, {"member": "Mo(211)", "note": "Its own record lists a doubt.", "r²SCAN+rVV10": 1.529, "PBEsol": 1.471, "RPBE": 1.408}], "agreement": {"margin": 0.02, "all methods": {"on_each_member's_sign": {"agree": 2, "disagree": 0}, "on_each_pair's_order": {"agree": 1, "disagree": 0}}, "r²SCAN+rVV10 against PBEsol": {"on_each_member's_sign": {"agree": 2, "disagree": 0}, "on_each_pair's_order": {"agree": 1, "disagree": 0}, "mean_difference": 0.106, "mean_absolute_difference_as_percent_of_the_mean_size": 8.7, "mean_absolute_difference_in_changes_between_members_as_percent_of_their_mean_size": 18.9}, "RPBE against PBEsol": {"on_each_member's_sign": {"agree": 2, "disagree": 0}, "on_each_pair's_order": {"agree": 1, "disagree": 0}, "mean_difference": -0.0265, "mean_absolute_difference_as_percent_of_the_mean_size": 3.0, "mean_absolute_difference_in_changes_between_members_as_percent_of_their_mean_size": 14.4}}}, {"quantity": "adsorption energy, in eV", "methods_and_checks": ["Plane-wave PAW in the DFT code. Sites and paths were searched on a learned potential that was corrected to each member's first method, and were converged in every semilocal one, while any hybrid's values are single points. An adsorption energy is from the clean slab and the free atom, and is negative where the atom binds. Against 26 measured adsorption energies of metal atoms, nearly all on metals, r²SCAN+rVV10's median error is 26% (0.53 eV; always guessing the measured median gives 15%), and it binds too strongly in 21. That misses our mark of 10%."], "members": [{"member": "Mo(100)", "note": "Its own record lists a doubt.", "PBEsol": -7.057, "r²SCAN+rVV10": -6.125, "RPBE": -5.511}, {"member": "Mo(110)", "r²SCAN+rVV10": -6.005, "PBEsol": -6.81, "RPBE": -5.458}, {"member": "Mo(211)", "note": "Its own record lists a doubt.", "r²SCAN+rVV10": -6.163, "PBEsol": -7.036, "RPBE": -5.562}], "agreement": {"margin": 0.02, "all methods": {"on_each_member's_sign": {"agree": 3, "disagree": 0}, "on_each_pair's_order": {"agree": 2, "disagree": 1}}, "r²SCAN+rVV10 against PBEsol": {"on_each_member's_sign": {"agree": 3, "disagree": 0}, "on_each_pair's_order": {"agree": 2, "disagree": 1}, "mean_difference": 0.87, "mean_absolute_difference_as_percent_of_the_mean_size": 12.5, "mean_absolute_difference_in_changes_between_members_as_percent_of_their_mean_size": 51.4}, "RPBE against PBEsol": {"on_each_member's_sign": {"agree": 3, "disagree": 0}, "on_each_pair's_order": {"agree": 2, "disagree": 1}, "mean_difference": 1.46, "mean_absolute_difference_as_percent_of_the_mean_size": 20.9, "mean_absolute_difference_in_changes_between_members_as_percent_of_their_mean_size": 78.5}}}]}